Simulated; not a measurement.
{"formula": "La4Zr3O12", "space_group": "P1", "property": "point defect", "of": {"defect": "Al on Zr's site", "site": ["Zr", "1a", 0.7177, 0.4068, 0.8758]}, "method": {"name": "r²SCAN supercell at one k-point, searched from several starting structures in PBEsol, corrected for its size, and set against HSE06's band edges", "program": "VASP 6.6.1, with our DFT code for the band edges and the permittivity, and pydefect 0.10.1 for the correction", "known_error": "Twenty-four acceptors' levels were 0.26 eV from measured ones on average, and mostly too deep; formation energies were 0.5 eV off for Schottky and Frenkel pairs, nearly all in halides, and a like calculation of neutral oxygen vacancies was 0.8 eV off."}, "notes": ["This Al has no valence electron left to give once the defect's charge is −1, so at +3 the further holes are on the host's atoms. Only the nearest neighbours are listed, so longer bonds may be left out. HSE06 often makes so wide a gap too narrow, by a few tenths of an eV or, in the widest, by over 2 eV, so levels may lie further from one edge or both than is given, and one just inside the true gap may be missed. The edges' error also passes into the formation energies of charged states, and of those with a shallow or localised carrier.", "The remaining notes are on the crystal's structure and ground state.", "The gap in r²SCAN is typically 20 to 30% too narrow, by our tests."], "caution": "Some of these results are doubtful; see the notes after them.", "values": {"host_band_gap_eV": 5.47, "stable_charges": null, "transition_levels": [{"charges": "+1/0", "above_valence_band_eV": null, "below_conduction_band_eV": null}, {"charges": "0/-1", "above_valence_band_eV": 1.36, "below_conduction_band_eV": 4.11}], "formation_energy_with_fermi_level_at_valence_band_top_eV": {"+1": null, "0": 2.53, "-1": 3.89}, "formation_energy_with_fermi_level_in_mid_gap_eV": 1.16, "growth_for_these_energies": {"favours_the_defect": "most", "chemical_potentials_from_elements_at_0_K_eV": {"Al": -7.23, "Zr": -9.5}, "in_equilibrium_with": ["the phases into which the crystal would decompose, in its place", "O₂ gas at 1000 K and 1 bar", "solid La₂Zr₂O₇ from the Materials Project", "solid LaAlO₃ from the Materials Project"]}, "unpaired_electrons": {"+1": 0, "0": 1, "-1": 0}, "capture_of_a_carrier": {"charge_before": 0, "captures": "electron", "zero_phonon_line_eV": 4.11, "relaxation_energy_eV": 1.37, "mean_phonon_energy_meV": 59, "huang_rhys_factor": 23.0, "classical_barrier_to_nonradiative_capture_eV": 1.37, "emission_peak_if_radiative_eV": 2.74, "emission_width_at_300_K_eV": 0.74}}, "structure": {"cell": {"a": 6.622, "b": 6.635, "c": 6.638, "alpha": 98.03, "beta": 98.81, "gamma": 100.44}, "sites": [["La", "1a", 0, 0, 0], ["La", "1a", 0.0981, 0.2662, 0.5671], ["La", "1a", 0.4024, 0.788, 0.7201], ["La", "1a", 0.5629, 0.0938, 0.2636], ["Zr", "1a", 0.3245, 0.5352, 0.1561], ["Zr", "1a", 0.7177, 0.4068, 0.8758], ["Zr", "1a", 0.8445, 0.7008, 0.4631], ["O", "1a", 0.023, 0.3791, 0.9584], ["O", "1a", 0.1016, 0.9446, 0.6737], ["O", "1a", 0.1052, 0.5824, 0.4159], ["O", "1a", 0.275, 0.2513, 0.2676], ["O", "1a", 0.2855, 0.81, 0.0546], ["O", "1a", 0.3974, 0.4544, 0.8392], ["O", "1a", 0.5244, 0.7588, 0.4076], ["O", "1a", 0.6384, 0.0971, 0.9184], ["O", "1a", 0.663, 0.4872, 0.1846], ["O", "1a", 0.7522, 0.3183, 0.5696], ["O", "1a", 0.7701, 0.6994, 0.7692], ["O", "1a", 0.8801, 0.9529, 0.3097]], "relaxed_in": "r²SCAN", "starting_structure": "a guess, made by putting other elements into another crystal's structure, and relaxing or resizing it with learned potentials"}, "ground_state": {"method": "r²SCAN", "program": "our DFT code", "energy_above_hull_meV_per_atom": 65, "magnetic_order": "none"}, "notes_on_the_results": {"notes": ["Charges from +3 to −1 were calculated, in a supercell of 57 atoms whose images lie 9.5 Å apart. There, at one mean-value k-point, away from Γ, VASP relaxed 18 defect structures with PBEsol, and then, with r²SCAN, the best at each charge that the defect held. A relaxation stops, often at its first step in the second functional, once it is predicted to gain under 4 meV more in the first or 8 meV in the second, and that gain is counted. One that runs out of steps may have up to 50 meV left. The size correction (after Kumagai and Oba) uses a static permittivity of 22 to 30 by axis. Of three sites it is on the one that is lowest at a charge of −1, by 0.05 and 0.36 eV in PBEsol. Its other charges were started only there, and on another site its levels may differ.", "Aligned by the mean electrostatic potential, HSE06's valence-band top lies 0.70 eV below r²SCAN's, and its conduction-band bottom 0.38 eV above r²SCAN's, whose gap is 4.39 eV with the supercell's settings. Unless it is said below, a deep level stays put while those edges move, so its depth changes by that edge's shift.", "At a charge of −1, it has 6 O at 1.90 to 2.16 Å, where Zr had 6 O at 2.06 to 2.18 Å. At a charge of 0, with one unpaired electron and 87% of the atoms' spin on two O, it has 6 O at 1.91 to 2.10 Å, where Zr had 6 O at 2.06 to 2.18 Å. At a charge of +2, with one unpaired electron and 89% of the atoms' spin on two O, it has 6 O at 1.90 to 2.02 Å, where Zr had 6 O at 2.06 to 2.18 Å, and one O atom has moved 1.0 Å off its site, and two O have formed a bond of 1.51 Å. At a charge of +3, it has 6 O at 1.84 to 2.08 Å, where Zr had 6 O at 2.06 to 2.18 Å, and lies 0.3 Å off the site, and 2 O atoms have moved 0.8 to 1.0 Å off their sites, and two O have formed a bond of 1.51 Å.", "At a charge of +1 it or the atoms near it can rearrange, but the best such structure that was found misses being stable by 0.15 eV where it comes nearest: it has 6 O at 1.84 to 2.11 Å, where Zr had 6 O at 2.06 to 2.18 Å, and lies 0.4 Å off the site, and one O atom has moved 1.0 Å off its site, and two O have formed a bond of 1.53 Å.", "These energies put the crystal 65 meV per atom above its competing phases of other formulas, so it is taken as level with them, which narrows the chemical potentials' range or fixes them.", "At a charge of 0 the defect can capture an electron from the conduction-band bottom, which frees 4.11 eV. The atoms then move, by 2.5 amu^½ Å in mass-weighted distance, and give 1.37 eV to phonons, so the emission peaks at 2.74 eV. Of that relaxation, 0.37 eV is the correction for the cell's size, mostly for the ions' polarisation beyond it. The motion and its forces are only those within the cell. By the forces that set off that motion, the phonons' mean energy is 59 meV, and so the Huang–Rhys factor is 23. That makes the band 0.67 eV wide at half its height in the cold, and 0.74 eV at 300 K. The two states' parabolas cross 1.4 eV up, which is the classical barrier to capture without light. Any error in HSE06's gap passes into these energies. Stiff modes rule the phonons' mean energy, so the Huang–Rhys factor is a lower bound. The electron is taken from its band's edge, though by this method it first traps itself in this crystal, by 0.66 eV, which would lower the zero-phonon line by as much. In our tests in GaN, this method's emission peaks were 0.15 to 0.9 eV too low.", "Much of the conduction-band bottom lies on La, whose 4f levels r²SCAN misplaces, so the defect's levels are less sure than usual.", "At a charge of +2, but for the move of the valence-band top to HSE06's, holes are bound hardly more deeply than in the perfect crystal, if at all, and may lie on the host. So that charge isn't counted. The closed shell at a charge of +1 came out unstable beside a stable open one, from whose structure it wasn't started. So a lower form or spin of it may have been missed, and its energy and levels aren't settled. Whether a charge more positive than +1 is stable isn't known, since that turns on an energy that this method can't give.", "These numbers aren't settled, and are only for information. The charges that came out stable are +3, +2, 0 and −1. With the Fermi level at the valence-band top, the formation energy came out at −1.30 eV at a charge of +3, −0.16 eV at +2 and 1.33 eV at +1. Counted from the valence-band top, the runs put the level (+3/+2) at 1.14 eV and the level (+2/0) at 1.34 eV.", "O₂ is taken as no richer than at 1000 K and 1 bar, and all else is at 0 K. With the Fermi level less than 1.58 eV below the conduction-band bottom its energy is below zero, so it would form until it had pushed the Fermi level back. No growth is in equilibrium with so unstable a crystal. Its own atoms' chemical potentials are on average 0.06 eV higher than those that are used, and one element's may be many times that, which would shift the formation energies, but not the levels.", "The remaining notes are on the crystal's structure and ground state.", "Another structure of this formula, one built by analogy with a form of Y₄Zr₃O₁₂, in space group P-1, lies 24 meV per atom below the crystal."]}, "run_times": {"this_property": ["Our DFT code, r²SCAN single point (19 atoms, 36 k-points): 22 s on 4 vCPUs (AMD EPYC).", "Our DFT code, HSE06 single point with band energies (19 atoms, 3×3×3 k-mesh, bands at 6 k-points): 2.9 min on 16 vCPUs (AMD EPYC).", "Our DFT code, r²SCAN single point with band energies (19 atoms, 75 k-points, bands at 4 k-points): 12 s on 16 vCPUs (AMD EPYC).", "Our DFT code, r²SCAN DFPT Γ-point phonons, permittivity and Born charges with their ground state (19 atoms, 36 k-points, further k-points of its own for the field's response): 81 s on 16 vCPUs (AMD EPYC).", "pydefect, finite-size charge corrections, 21 runs: 2 to 3 s each on 4 vCPUs (AMD EPYC), summing to 55 s.", "Its runs, timed or not, include those on the perfect crystal, and any on an element, but not those behind its hull of competing phases."]}}